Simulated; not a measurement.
{"formula": "Y6OsI10", "space_group": "P-1", "property": "electric field gradients and quadrupole couplings", "method": {"name": "r²SCAN+rVV10", "program": "dft", "known_error": "These runs use's own PAW data, which differ from the ground state's."}, "notes": ["The gradients are for atoms at rest. Vzz is the tensor's principal value of largest size. A coupling is the size of eQVzz/h, for the isotope's tabulated quadrupole moment Q (Stone, IAEA, INDC(NDS)-0833, 2021). A site's number counts its element's sites in the structure's order.", "Spin–orbit coupling is left out, which can move the gradients at and beside Os and I. In our tests it moved some heavy elements' by next to nothing, and Bi's in Bi₂Se₃ by over half.", "We haven't compared a gradient at Os with measurement, so the known error doesn't cover it."], "caution": "The crystal's structure or ground state is in some doubt; see the notes after the results.", "structure": {"cell": {"a": 7.632, "b": 9.481, "c": 9.676, "alpha": 107.84, "beta": 97.28, "gamma": 105.02}, "sites": [["Y", "2i", 0.0283, 0.7259, 0.9195], ["Y", "2i", 0.1154, 0.0409, 0.7504], ["Y", "2i", 0.3637, 0.1328, 0.1723], ["Os", "1a", 0, 0, 0], ["I", "2i", 0.0882, 0.3719, 0.8185], ["I", "2i", 0.2034, 0.7301, 0.6438], ["I", "2i", 0.2723, 0.0919, 0.4676], ["I", "2i", 0.3593, 0.4622, 0.2773], ["I", "2i", 0.4479, 0.8105, 0.0917]], "relaxed_in": "r²SCAN+rVV10", "starting_structure": "a calculated one from the Materials Project"}, "values": {"sites": {"Y1": {"Vzz_1e21_V_per_m2": 1.82, "asymmetry": 0.48}, "Y2": {"Vzz_1e21_V_per_m2": -7.77, "asymmetry": 0.23}, "Y3": {"Vzz_1e21_V_per_m2": -8.53, "asymmetry": 0.28}, "Os": {"Vzz_1e21_V_per_m2": 103, "asymmetry": 0.03, "Vzz_axis": "towards a neighbouring Y", "isotope": "189Os", "quadrupole_coupling_size_MHz": 2140, "highest_NQR_line_MHz": 1070}, "I1": {"Vzz_1e21_V_per_m2": -18.4, "asymmetry": 0.75, "isotope": "127I", "quadrupole_coupling_size_MHz": 306, "highest_NQR_line_MHz": 84.4}, "I2": {"Vzz_1e21_V_per_m2": 4.72, "asymmetry": 0.72, "isotope": "127I", "quadrupole_coupling_size_MHz": 78.6, "highest_NQR_line_MHz": 21.8}, "I3": {"Vzz_1e21_V_per_m2": -19.2, "asymmetry": 0.78, "isotope": "127I", "quadrupole_coupling_size_MHz": 319, "highest_NQR_line_MHz": 87.4}, "I4": {"Vzz_1e21_V_per_m2": -12.0, "asymmetry": 0.62, "isotope": "127I", "quadrupole_coupling_size_MHz": 200, "highest_NQR_line_MHz": 56.4}, "I5": {"Vzz_1e21_V_per_m2": 9.41, "asymmetry": 0.11, "isotope": "127I", "quadrupole_coupling_size_MHz": 157, "highest_NQR_line_MHz": 46.9}}}, "ground_state": {"method": "r²SCAN+rVV10", "program": "dft", "energy_above_hull_meV_per_atom": 0, "magnetic_order": "none"}, "notes_on_the_results": {"notes": ["By Löwdin's projections in the DFT code, Os's d orbitals hold 7.13 electrons, and dxy + dx²−y² − (dxz + dyz)/2 − dz² is −0.03, with z along the axis of Vzz. These counts move charge from anions to cations, so they compare only between sites with like neighbours, and to about 0.03 electron. A positive imbalance makes Vzz more positive, but uneven p orbitals, which aren't counted, often outweigh it.", "The remaining notes are on the crystal's structure and ground state.", "In r²SCAN+rVV10, a gap as narrow as this crystal's is often half the real one, or less."]}, "run_times": {"this_property": ["r²SCAN+rVV10 single point with electric field gradients (17 atoms, 80 k-points): 91 s on 4 vCPUs (Intel Xeon).", "r²SCAN+rVV10 single point (17 atoms, 80 k-points): 38 s on 16 vCPUs (AMD EPYC).", "Together these used 16 vCPU-minutes."]}}